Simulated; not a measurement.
{"formula": "Mo3Mn3B4", "space_group": "Amm2", "property": "electric field gradients and quadrupole couplings", "method": {"name": "r²SCAN", "program": "dft", "known_error": "In our tests on 74 crystals, none a known magnet or with a U, 83 quadrupole couplings lay typically 10% from the measured ones, but small ones can be far off, and in four salts with nearly degenerate d orbitals Fe's Mössbauer splittings were mostly 1.6 to 3 times too large."}, "notes": ["The gradients are for atoms at rest. Vzz is the tensor's principal value of largest size. A coupling is the size of eQVzz/h, for the isotope's tabulated quadrupole moment Q (Stone, IAEA, INDC(NDS)-0833, 2021). A site's number counts its element's sites in the structure's order.", "The gradients are those of the magnetic state, whose order, uneven filling of the orbitals or slight distortion can give a site a gradient or an asymmetry that the structure's symmetry forbids. Where it makes a site's atoms differ, the largest is given. An NQR line leaves out the hyperfine field of that order, which would split it.", "The remaining notes are on the crystal's structure and ground state.", "r²SCAN can give a metal moments that are too large, or that the real one lacks, and can choose the wrong order."], "caution": "The crystal's structure or ground state is in some doubt; see the notes after the results.", "structure": {"cell": {"a": 3.133, "b": 8.129, "c": 8.062}, "sites": [["Mo", "2a", 0, 0, 0], ["Mo", "4d", 0, 0.1765, 0.3273], ["Mn", "2a", 0, 0, 0.6483], ["Mn", "4e", 0.5, 0.2466, 0.5776], ["B", "2b", 0.5, 0, 0.2143], ["B", "2b", 0.5, 0, 0.4469], ["B", "4e", 0.5, 0.1102, 0.8176]], "relaxed_in": "r²SCAN", "starting_structure": "a calculated one from the Materials Project"}, "values": {"sites": {"Mo1": {"Vzz_1e21_V_per_m2": 1.9, "asymmetry": 0.2, "isotope": "95Mo", "quadrupole_coupling_size_MHz": 1.01, "highest_NQR_line_MHz": 0.3}, "Mo2": {"Vzz_1e21_V_per_m2": -2.32, "asymmetry": 0.63, "isotope": "95Mo", "quadrupole_coupling_size_MHz": 1.24, "highest_NQR_line_MHz": 0.347}, "Mn1": {"Vzz_1e21_V_per_m2": 1.47, "asymmetry": 0.17, "isotope": "55Mn", "quadrupole_coupling_size_MHz": 11.7, "highest_NQR_line_MHz": 3.49}, "Mn2": {"Vzz_1e21_V_per_m2": 1.47, "asymmetry": 0.25, "isotope": "55Mn", "quadrupole_coupling_size_MHz": 11.7, "highest_NQR_line_MHz": 3.47}, "B1": {"Vzz_1e21_V_per_m2": -0.25, "asymmetry": 0.78, "Vzz_axis": "along a", "isotope": "11B", "quadrupole_coupling_size_MHz": 0.243, "highest_NQR_line_MHz": 0.133}, "B2": {"Vzz_1e21_V_per_m2": 0.32, "asymmetry": 0.2, "Vzz_axis": "along c (towards a neighbouring B)", "isotope": "11B", "quadrupole_coupling_size_MHz": 0.314, "highest_NQR_line_MHz": 0.158}, "B3": {"Vzz_1e21_V_per_m2": 0.31, "asymmetry": 0.63, "Vzz_axis": "at 60° to its shortest bond (to B)", "isotope": "11B", "quadrupole_coupling_size_MHz": 0.302, "highest_NQR_line_MHz": 0.161}}}, "ground_state": {"method": "r²SCAN", "program": "dft", "energy_above_hull_meV_per_atom": 25, "magnetic_order": "antiferromagnetic", "kind_of_order_is_decided_in_this_method": false}, "notes_on_the_results": {"notes": ["By Löwdin's projections, B1's p orbital along the axis of Vzz holds 0.92 electrons, and the two across it 0.89 each on average; B2's p orbital along the axis of Vzz holds 0.85 electrons, and the two across it 0.94 each on average; B3's p orbital along the axis of Vzz holds 0.90 electrons, and the two across it 0.92 each on average. These counts move charge from anions to cations, so they compare only between sites with like neighbours, and to about 0.03 electron. In our tests an imbalance of under 0.2 electron followed the gradient poorly.", "At Mo1, Mo2, Mn1 and Mn2, a coarser mesh of k-points may change the gradient by up to a quarter, or by 0.04 × 10²¹ V/m² where it is small.", "The remaining notes are on the crystal's structure and ground state.", "The magnetic order is undecided, since the lowest states are too close to rank with confidence."]}, "run_times": {"this_property": ["r²SCAN single point with electric field gradients, 2 runs (20 atoms, spin-polarised): 47 s (450 k-points) and 2.4 min (900 k-points) on 16 vCPUs (AMD EPYC).", "r²SCAN single point (20 atoms, 396 k-points, spin-polarised): 61 s on 16 vCPUs (AMD EPYC).", "Together these used 67 vCPU-minutes."]}}